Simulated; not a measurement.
{"step": "CCC* → C2* + C*", "face": "MnP-type RhSi(011)", "about": "Part of a survey of atoms and small clusters of C, B, Si and P, some with N or O, which a precursor or co-reactant might leave in the thermal atomic layer deposition of RhSi on itself. The slab was cut from the crystal at rev-vdW-DF2's lattice (a = 5.570, b = 3.107, c = 6.393 Å), and is 7.0 Å thick, with its lowest 50% of atoms held and Si outermost. In rev-vdW-DF2 it had the lowest surface energy of 38 endings of 9 low-index faces that aren't polar, each in its smallest cell, at chemical potentials midway between those of the film's equilibria with its two neighbouring solids. In rev-vdW-DF2's tests of this slab with Cl, CO and an adatom, a finer k-mesh than the energies' moved an energy of adsorption by up to 0.02 eV (1.2%), and more held layers by 0.05 eV (3.8%), where the percentages are of those energies' mean size. The film is taken to be this form of the crystal, though it may grow in another, or be amorphous.", "method": "Plane-wave PAW DFT in our DFT code. rev-vdW-DF2 made the structures and vibrations, from starts that learned potentials proposed, and r²SCAN+rVV10, optB88-vdW and RPBE are single points on those structures. optB88-vdW is close kin to rev-vdW-DF2, so their agreement shows little, and RPBE has no dispersion, so it binds large fragments too weakly. A star marks what is adsorbed. Each fragment is alone in its cell on a clean face, where a film that grows is crowded and rough. Energies are electronic, with no zero-point energy unless they say so. The slab is Rh48Si48, with its lowest 48 atoms held, in a cell of 1.58 nm² by 22.5 Å, with a dipole correction. Its k-mesh is 2×2 shifted for structures and 2×2 shifted for energies, which are extrapolated from a Gaussian smearing of 0.2 eV. Each energy had a search for lower electronic states. rev-vdW-DF2's also tested for a magnet, and the other methods have spin only where it found one. Wavenumbers are with the slab held still, so by the reduced mass the stretch of a bond to one of its atoms is too low, by up to about half where that atom is much the lighter. Reactants and products are each at their lowest found, and apart, from runs that aren't among those timed here. Atoms count as bonded within 1.22 times the sum of their covalent radii plus 0.1 Å, and hollows of different stacking aren't told apart.", "search": "The learned potential PET-MAD began 18 scans and 40 guesses with the bonds half made, and refined the lowest, which it also tried at 24 other places. Another learned potential climbed from 32 copies of the lowest tops. DFT tried 4 of the lowest paths, and a lower one may exist. Moves between sites and conformers are taken to be faster than the step. One calculator jumped between all these structures, which is the likely cause of any warning on its trajectory's energy.", "known_errors": ["Against 15 barriers of small molecules on Ru, Rh, Ir and NiAl, derived from measurements (three are those of functionals that match molecular beams, one of them RPBE), the mean absolute error was 0.41 eV (46% of the mean size) in rev-vdW-DF2, 0.50 (55%) in r²SCAN+rVV10, 0.35 (39%) in optB88-vdW and 0.16 (18%) in RPBE. On average rev-vdW-DF2 put the 7 from the gas 0.56 eV (77%) too low, the 5 splittings on the surface 0.29 eV (31%) too low and the 3 recombinations 0.28 eV (22%) too high. In rev-vdW-DF2, 29 differences between them of over 0.2 eV (0.87 on average) were 58% off, and 86% had the right sign. So rev-vdW-DF2 missed our pass mark (0.2 eV and 25%, with differences under 50% off and 85% right in sign). RPBE met it. Trends between faces are barely tested. No measured case had a halogen, a precursor or a large ligand, or was on Mo or a silicide.", "No measured case had B, Si, P, a bare cluster or a C–C scission, and the error in an energy of formation grows with each atom.", "A random 162 steps were searched again on PET-MAD alone, about three times as hard and from another seed. In rev-vdW-DF2 its top was over 0.1 eV lower (about 14% of a typical barrier) in 24, and that much higher in 11. Only 10 of the lower ones were converged saddles that lead to the products, and those were at most 0.5 eV lower.", "As a test of the program alone, VASP made r²SCAN+rVV10 single points on the same structures for 1099 steps of smaller fragments without spin. Its barriers differed from our DFT code's by a mean 0.004 eV (0.6% of their mean size), and by at most 0.03."], "outcome": "The top is a saddle that was converged on DFT's forces, with a negative curvature along its mode. DFT relaxations from its two sides gave the structures before and after it. Those could stop at 0.05 eV/Å, so either may be a shelf and no true minimum.", "top_above_the_reactants_eV": {"rev-vdW-DF2": 2.28, "r²SCAN+rVV10": 2.4, "optB88-vdW": 2.23, "RPBE": 2.21, "range": "0.19 eV, 8% of their mean size (0.17 eV without RPBE)"}, "reaction_energy_eV": {"rev-vdW-DF2": 0.94, "r²SCAN+rVV10": 0.75, "optB88-vdW": 0.92, "RPBE": 0.76, "range": "0.19 eV, 23% of their mean size (0.19 eV without RPBE)", "signs": "agree"}, "rates": {"about": "By transition-state theory, at kT/h over the highest in free energy of the top and the two sides, with no tunnelling, diffusion or count of equivalent paths. Where two fragments meet, a constant is per site, and is to be multiplied by both coverages. The adsorbate's atoms vibrate harmonically on a rigid slab, with imaginary modes and those under 50 cm⁻¹ raised to that, which understates the entropy of what is loosely bound.", "°C": [200, 300, 400], "forward": {"rev-vdW-DF2_zero_point_change_to_the_top_eV": -0.07, "rev-vdW-DF2_prefactor_over_the_top_at_300_°C_per_s": "1.0e+13", "log10_rate_constant_per_s": {"rev-vdW-DF2": [-10.6, -6.4, -3.5], "r²SCAN+rVV10": [-11.8, -7.5, -4.4], "optB88-vdW": [-10.1, -6.0, -3.1], "RPBE": [-9.9, -5.8, -3.0], "range": [1.9, 1.7, 1.4], "range_without_RPBE": [1.7, 1.5, 1.3]}}, "backward": {"rev-vdW-DF2_zero_point_change_to_the_top_eV": -0.04, "rev-vdW-DF2_prefactor_over_the_top_at_300_°C_per_s": "6.7e+12", "log10_rate_constant_per_s": {"rev-vdW-DF2": [-1.1, 1.4, 3.1], "r²SCAN+rVV10": [-4.4, -1.3, 0.8], "optB88-vdW": [-0.8, 1.6, 3.3], "RPBE": [-2.3, 0.4, 2.2], "range": [3.6, 2.9, 2.5], "range_without_RPBE": [3.6, 2.9, 2.5]}}}, "in_rev-vdW-DF2": {"apart": {"CCC*": "C to 2 Rh and 1 Si; C to 1 Rh; C to 1 Rh and 1 Si", "C*": "C to 2 Rh and 2 Si", "C2*": "C to 2 Rh and 1 Si (×2)"}, "along_the_path": {"before": {"eV_against_the_top_on_the_structures_mesh": -1.32, "parting_C2–C3_Å": 1.43, "bonded": "C to 2 Rh; C to 1 Rh and 1 Si; C to 2 Rh and 2 Si"}, "top": {"eV_against_the_top_on_the_structures_mesh": 0.0, "parting_C2–C3_Å": 2.33, "bonded": "C to 2 Rh; C to 1 Rh and 1 Si (×2)"}, "after": {"eV_against_the_top_on_the_structures_mesh": -0.73, "parting_C2–C3_Å": 4.24, "bonded": "C to 2 Rh; C to 1 Rh and 1 Si; C to 2 Rh and 2 Si"}}, "at_the_top": {"bonds_to_the_slab_Å": {"C1–Rh(s)": [1.99, 2.38], "C2–Si(s)": [1.84], "C2–Rh(s)": [2.34], "C3–Si(s)": [1.88], "C3–Rh(s)": [1.91]}, "own_bonds_Å": {"C1–C2": 1.29}, "bader_charge_e": -1.98, "bader_charges_e": {"C1": -0.3, "C2": -0.8, "C3": -0.87}, "work_function_eV": {"clean": 4.84, "with_it": 5.1}, "d_band_centre_of_the_bonded_atoms_when_clean_eV": -2.07, "largest_move_of_a_slab_atom_Å": 0.29, "wavenumbers_cm-1": "225i 204 295 332 397 519 546 569 1595", "structure_Å": "C1 0.00 0.00 1.06; C2 -1.21 0.39 1.29; C3 -2.45 2.35 1.09; Rh(s) -0.72 1.24 -0.83; Rh(s) 1.33 -0.68 -0.25; Si(s) -2.68 -0.03 0.26; Rh(s) -3.38 2.16 -0.57; Si(s) -1.22 3.48 0.25"}}, "run_times": ["a search for a fragment's poses with the learned potential PET-MAD (99 atoms): 463 s on 16 vCPUs (AMD EPYC).", "a search for a step's saddles with the learned potential PET-MAD (99 atoms): 493 s on 16 vCPUs (AMD EPYC).", "rev-vdW-DF2 search for a saddle and its ends in our DFT code, with the learned potential PET-MAD choosing the steps, 2 runs (99 atoms): 799 to 824 s each on 16 vCPUs (AMD EPYC, Intel Xeon).", "rev-vdW-DF2 relaxation of a slab in our DFT code (96 atoms): 34 s on 16 vCPUs (AMD EPYC).", "rev-vdW-DF2 single point on a slab in our DFT code, with a search for lower electronic states, 3 runs (96 to 99 atoms): 20 to 627 s each on 16 vCPUs (AMD EPYC, Intel Xeon).", "r²SCAN+rVV10 single point on a slab in our DFT code, with a search for lower electronic states, 2 runs (96 to 99 atoms): 98 to 244 s each on 16 vCPUs (AMD EPYC, Intel Xeon).", "optB88-vdW single point on a slab in our DFT code, with a search for lower electronic states, 2 runs (96 to 99 atoms): 34 to 38 s each on 16 vCPUs (AMD EPYC).", "RPBE single point on a slab in our DFT code, with a search for lower electronic states, 2 runs (96 to 99 atoms): 19 to 25 s each on 16 vCPUs (AMD EPYC).", "searches for saddles and their ends with a learned potential, and not DFT (99 atoms): 17 s on one shared H100.", "rev-vdW-DF2 force constants of an adsorbate by finite differences in our DFT code (99 atoms): 434 s on 16 vCPUs (AMD EPYC)."]}